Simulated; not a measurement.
{"material": "amorphous SiO₂/largely crystalline HfO₂ with an oxide layer of 50% Tb and 50% Ti", "family": "dipole layers between amorphous silica and largely crystalline hafnia", "design": {"dopant": "Tb", "codopant": "Ti", "share": 50}, "added_cations_1e14_per_cm2": {"Tb": 3.63, "Ti": 3.63}, "method": "Learned potentials made this structure. NEP89 quenched the two films, and PET-MAD relaxed them, and then, with every mass set to 25 u, melted the middle of the stack at 5000 K, held it at 3200 K for 4.5 ps, cooled it to 1400 K in 9 ps and then to 100 K, and relaxed it. r²SCAN in our DFT code at 500 eV (PAW, Γ point, dipole correction) then relaxed it for up to 12 steps, towards 0.12 eV/Å. Atoms tagged 0 stayed where the potentials put them, and those tagged 2 moved as one body. The undoped stacks' and crystalline oxides' values were calculated beforehand in our DFT code, with the same PAW files. A threshold shift is the vacuum step of a blank, which is the same stack with a layer of HfO₂, less this stack's. The learned potential is poor for open 4f shells, so it melted Y in place of Tb, and only the DFT relaxation tells the two apart. There Tb is trivalent, with its 4f electrons held in the core, so their levels are left out of the gap.", "check_against_measurements": "This method missed its check: for six elements, differences between mean shifts were 0.32 V off, where 0.25 was allowed and predicting no change gives 0.44. That supports a large change's direction, and not its size. The other quantities are unchecked. No measured shift was compared for Tb. Measured with Ti alone, in other stacks: about +0.25 V for 1 nm of its oxide (Maeng et al., Applied Physics Letters 96, 082905, 2010).", "limits": "There is no silicon channel, gate metal or fixed charge, and the layer was put at the interface by hand. The potentials have no explicit long-range electrostatics. PET-MAD's energies favour large dipoles more than r²SCAN's do, so it probably exaggerates differences between layers. The slab's free faces can set its gap. The melt's height is fixed by an assumed volume for each oxide, which the added thickness mostly repeats.", "note": "This is one small glass. Its step scatters from glass to glass by 0.6 to 1.2 V, depending on the layer, so only the mean of many is a prediction. A state's shares are as our DFT code divides it among the atoms, and another division would give other shares.", "caution": "Some of these results are doubtful; see the notes after them.", "zero_of_the_shifts": "The blank only adds HfO₂ to HfO₂, which should shift nothing, yet its vacuum step lies 0.26 ± 0.05 V from that of the stack with no layer, for an unknown cause. So the zero of these shifts is unsure by about that much, and those from the blank were mostly more negative than the measured ones. This layer's mean shift is negative from the blank and positive from the stack with no layer, so the calculation doesn't show which way it moves a threshold.", "threshold_shift_of_all_cells_V": {"mean": -0.234, "standard_error": 0.068, "cells": 128, "mean_from_the_stack_with_no_layer": 0.031}, "r2SCAN": {"vacuum_step_hafnia_less_silica_eV": -1.236, "slab_gap_eV": 3.007, "highest_filled_state_shares": {"O": 0.95, "Si": 0.0, "Hf": 0.05, "Ti": 0.0, "Tb": 0.0}, "lowest_empty_state_shares": {"O": 0.24, "Si": 0.0, "Hf": 0.04, "Ti": 0.72, "Tb": 0.01}, "threshold_shift_V": -0.763, "largest_force_left_eV_per_angstrom": 0.078, "dopants": {"Tb": {"effective_coordination_number": 5.08, "oxygen_bond_angstrom": 2.273, "share_of_its_oxygens_on_Si": 0.11, "share_of_its_oxygens_on_Hf": 0.78}, "Ti": {"effective_coordination_number": 4.45, "oxygen_bond_angstrom": 1.874, "share_of_its_oxygens_on_Si": 0.19, "share_of_its_oxygens_on_Hf": 0.56}}, "Si_O_Si_bridges": 45, "oxygens_on_one_Si": 6, "O_O_bonds": 0}, "HSE06_on_that_structure": {"vacuum_step_hafnia_less_silica_eV": -1.276, "slab_gap_eV": 4.217}, "structure_from_the_learned_potentials": {"cell_angstrom": [10.5, 10.5, 29.0], "elements": "O O O O Si O O Si O O O Si O O Si O O Si O O O O O O O O O O Si O Si O Si O O Si O Si O O O O Si O Si O O Si O O Si Si Si O O Si O O O O O Si Si O Si Si O Si Si Si O O O O O O O O O O O Hf Hf O Hf Hf O O O O O O O O O O O O O Hf O Hf O Hf O O O Hf O O O O Hf O O O O O Hf O Hf O Hf Hf Hf Hf Hf Hf Hf Hf O O O Hf Hf O O Hf O O O Hf O Hf Ti Ti O Tb O O O O Ti O O O O O O O Tb Tb O Ti O Tb", "tags": "1011110101001111001100110100100110001000100101010101011100000001010010011121111122212121112221212222221212111222111122121121111121221222222211121111111111111111111111", "positions_angstrom": [[1.192, 2.055, 9.708], [8.316, 8.392, 5.382], [3.332, 6.192, 12.192], [2.058, 0.817, 11.835], [1.818, 2.304, 11.187], [8.641, 3.533, 12.412], [6.318, 6.711, 5.203], [4.495, 3.513, 10.216], [1.421, 1.264, 5.457], [6.247, 0.851, 10.535], [6.534, 1.057, 5.882], [5.37, 5.598, 5.895], [3.88, 10.471, 10.16], [4.418, 4.906, 9.4], [8.519, 9.403, 11.412], [0.735, 3.164, 12.044], [9.181, 1.003, 5.523], [1.27, 0.757, 8.754], [7.139, 9.129, 12.214], [9.464, 10.371, 12.282], [0.269, 9.429, 5.658], [5.67, 9.144, 5.69], [5.591, 7.63, 13.749], [3.304, 7.16, 9.452], [2.613, 5.385, 7.498], [10.027, 5.596, 12.11], [7.86, 4.992, 8.059], [8.038, 2.604, 7.24], [6.31, 7.724, 12.324], [3.978, 0.631, 5.658], [2.709, 4.539, 6.114], [7.421, 6.541, 11.972], [3.624, 7.351, 11.084], [3.137, 3.019, 6.411], [5.168, 0.045, 7.955], [8.206, 8.943, 8.282], [1.352, 9.955, 9.705], [0.126, 0.5, 6.041], [1.202, 4.577, 5.522], [2.591, 0.856, 7.827], [3.114, 3.235, 11.046], [9.595, 8.329, 7.703], [6.825, 8.054, 5.964], [5.209, 7.69, 11.136], [2.78, 1.459, 6.326], [4.662, 2.328, 9.102], [8.992, 4.563, 5.72], [8.928, 6.603, 11.393], [10.44, 6.802, 5.729], [7.076, 2.884, 15.502], [10.389, 5.257, 6.202], [2.51, 10.065, 10.872], [3.793, 6.082, 8.339], [9.53, 8.082, 11.669], [9.621, 3.86, 10.028], [6.022, 1.726, 11.951], [3.939, 5.173, 5.226], [8.042, 10.459, 7.716], [7.034, 8.044, 7.593], [0.086, 0.824, 7.653], [4.993, 6.322, 7.295], [9.786, 8.22, 6.088], [7.77, 4.099, 6.71], [8.202, 9.214, 9.854], [9.235, 4.966, 8.929], [5.042, 0.777, 9.401], [6.305, 4.276, 6.051], [5.329, 0.082, 6.332], [9.919, 3.989, 11.621], [7.97, 1.132, 6.605], [10.423, 5.112, 7.837], [2.701, 8.627, 11.551], [6.951, 9.556, 15.448], [9.5, 3.754, 20.135], [5.67, 6.997, 23.743], [9.819, 7.014, 20.189], [4.445, 6.934, 20.154], [7.449, 1.54, 19.237], [4.55, 8.528, 17.836], [9.474, 4.589, 14.824], [8.432, 1.745, 21.98], [1.712, 8.742, 23.369], [4.299, 10.494, 22.27], [4.206, 1.748, 18.077], [9.546, 3.495, 22.27], [3.031, 3.591, 18.171], [5.711, 5.24, 21.787], [1.642, 2.332, 16.98], [7.267, 9.371, 18.44], [1.539, 5.215, 14.488], [8.112, 6.991, 23.795], [2.86, 10.493, 23.794], [3.183, 5.244, 21.981], [4.795, 10.402, 19.948], [0.419, 6.995, 23.741], [4.623, 3.473, 20.105], [5.67, 3.493, 23.744], [0.462, 8.741, 21.784], [2.86, 3.493, 23.797], [1.712, 5.243, 23.369], [8.111, 10.492, 23.793], [6.964, 8.742, 23.37], [1.382, 7.025, 18.828], [1.712, 1.741, 23.369], [10.409, 6.773, 16.122], [0.46, 5.244, 21.783], [9.606, 10.267, 20.176], [0.533, 8.727, 19.65], [6.879, 6.836, 19.364], [3.183, 1.744, 21.98], [8.434, 8.742, 21.98], [8.432, 5.244, 21.979], [5.635, 5.344, 19.617], [10.31, 2.133, 15.14], [9.927, 9.899, 15.147], [9.407, 1.426, 17.656], [8.111, 3.494, 23.797], [5.71, 1.735, 21.787], [0.637, 3.944, 16.036], [0.46, 1.734, 21.785], [3.49, 10.275, 17.786], [9.948, 9.39, 17.827], [6.963, 1.741, 23.371], [5.728, 8.425, 19.56], [5.33, 8.336, 15.668], [0.362, 5.328, 19.597], [8.636, 3.167, 18.52], [8.607, 2.773, 14.202], [4.297, 3.494, 22.273], [5.525, 1.725, 19.672], [2.86, 6.993, 23.794], [5.711, 8.741, 21.787], [2.102, 4.947, 16.99], [9.549, 10.494, 22.268], [6.963, 5.243, 23.371], [3.183, 8.743, 21.98], [0.42, 3.495, 23.739], [4.298, 6.995, 22.27], [5.67, 10.494, 23.743], [0.419, 10.493, 23.741], [1.912, 4.097, 19.63], [0.38, 0.586, 16.48], [10.025, 4.409, 17.698], [9.549, 6.994, 22.268], [10.065, 8.973, 13.565], [3.334, 5.832, 14.038], [4.554, 4.945, 17.894], [8.493, 8.247, 16.333], [2.107, 9.815, 19.21], [1.912, 9.794, 16.611], [5.677, 3.243, 11.334], [9.025, 6.322, 9.818], [10.354, 6.304, 14.365], [7.263, 1.607, 13.067], [8.946, 7.609, 14.171], [0.911, 7.809, 13.767], [4.862, 1.16, 12.918], [6.657, 6.921, 16.326], [6.944, 4.145, 18.369], [4.497, 4.68, 14.653], [5.88, 0.942, 14.784], [6.037, 4.819, 16.254], [3.566, 7.175, 15.328], [8.605, 0.016, 18.738], [4.442, 10.23, 15.899], [1.942, 7.27, 16.772]]}, "structure_after_r2SCAN": {"cell_angstrom": [10.5, 10.5, 29.0], "elements": "O O O O Si O O Si O O O Si O O Si O O Si O O O O O O O O O O Si O Si O Si O O Si O Si O O O O Si O Si O O Si O O Si Si Si O O Si O O O O O Si Si O Si Si O Si Si Si O O O O O O O O O O O Hf Hf O Hf Hf O O O O O O O O O O O O O Hf O Hf O Hf O O O Hf O O O O Hf O O O O O Hf O Hf O Hf Hf Hf Hf Hf Hf Hf Hf O O O Hf Hf O O Hf O O O Hf O Hf Ti Ti O Tb O O O O Ti O O O O O O O Tb Tb O Ti O Tb", "tags": "1011110101001111001100110100100110001000100101010101011100000001010010011121111122212121112221212222221212111222111122121121111121221222222211121111111111111111111111", "positions_angstrom": [[1.189, 2.064, 9.692], [8.316, 8.392, 5.382], [3.21, 6.148, 12.062], [2.006, 0.824, 11.833], [1.775, 2.311, 11.184], [8.541, 3.342, 12.313], [6.318, 6.711, 5.203], [4.44, 3.516, 10.224], [1.421, 1.264, 5.457], [6.175, 0.822, 10.507], [6.534, 1.057, 5.882], [5.37, 5.598, 5.895], [3.811, 10.46, 10.133], [4.402, 4.919, 9.419], [8.448, 9.377, 11.4], [0.67, 3.148, 12.034], [9.181, 1.003, 5.523], [1.27, 0.757, 8.754], [7.061, 9.078, 12.177], [9.415, 10.312, 12.264], [0.269, 9.429, 5.658], [5.67, 9.144, 5.69], [5.462, 7.54, 13.621], [3.228, 7.173, 9.396], [2.613, 5.385, 7.498], [9.856, 5.504, 12.11], [7.86, 4.992, 8.059], [8.038, 2.604, 7.24], [6.208, 7.686, 12.224], [3.978, 0.631, 5.658], [2.709, 4.539, 6.114], [7.293, 6.489, 11.854], [3.529, 7.352, 11.022], [3.137, 3.019, 6.411], [5.168, 0.045, 7.955], [8.206, 8.943, 8.282], [1.302, 9.958, 9.707], [0.126, 0.5, 6.041], [1.202, 4.577, 5.522], [2.591, 0.856, 7.827], [3.055, 3.267, 11.061], [9.595, 8.329, 7.703], [6.825, 8.054, 5.964], [5.112, 7.699, 11.04], [2.78, 1.459, 6.326], [4.58, 2.329, 9.11], [8.992, 4.563, 5.72], [8.823, 6.547, 11.36], [10.44, 6.802, 5.729], [6.932, 2.738, 15.467], [10.389, 5.257, 6.202], [2.455, 10.07, 10.877], [3.793, 6.082, 8.339], [9.427, 8.021, 11.646], [9.589, 3.828, 9.996], [5.899, 1.663, 11.922], [3.939, 5.173, 5.226], [8.042, 10.459, 7.716], [7.034, 8.044, 7.593], [0.086, 0.824, 7.653], [4.993, 6.322, 7.295], [9.786, 8.22, 6.088], [7.77, 4.099, 6.71], [8.158, 9.212, 9.844], [9.235, 4.966, 8.929], [4.972, 0.774, 9.383], [6.305, 4.276, 6.051], [5.329, 0.082, 6.332], [9.817, 3.902, 11.597], [7.97, 1.132, 6.605], [10.423, 5.112, 7.837], [2.636, 8.627, 11.548], [6.717, 9.423, 15.344], [9.16, 3.448, 19.927], [5.312, 6.677, 23.541], [9.471, 6.696, 19.974], [4.115, 6.628, 19.945], [7.118, 1.323, 18.993], [4.186, 8.246, 17.643], [9.331, 4.407, 14.707], [8.075, 1.425, 21.779], [1.355, 8.422, 23.167], [3.941, 10.173, 22.068], [3.964, 1.484, 17.873], [9.189, 3.175, 22.068], [2.794, 3.321, 18.058], [5.353, 4.92, 21.585], [1.417, 2.073, 16.872], [6.913, 9.146, 18.295], [1.372, 5.054, 14.373], [7.754, 6.671, 23.594], [2.502, 10.173, 23.592], [2.826, 4.924, 21.78], [4.434, 10.115, 19.746], [0.062, 6.675, 23.539], [4.304, 3.173, 19.892], [5.312, 3.173, 23.543], [0.105, 8.421, 21.582], [2.503, 3.173, 23.595], [1.354, 4.923, 23.167], [7.754, 10.172, 23.592], [6.607, 8.422, 23.169], [1.104, 6.724, 18.716], [1.355, 1.421, 23.168], [10.223, 6.58, 16.052], [0.103, 4.924, 21.581], [9.248, 9.968, 20.002], [0.184, 8.418, 19.461], [6.565, 6.605, 19.225], [2.826, 1.424, 21.779], [8.077, 8.422, 21.778], [8.074, 4.924, 21.777], [5.374, 5.069, 19.448], [10.118, 1.91, 15.021], [9.662, 9.718, 15.066], [9.126, 1.166, 17.496], [7.754, 3.174, 23.595], [5.353, 1.415, 21.586], [0.459, 3.71, 15.899], [0.102, 1.414, 21.583], [3.192, 10.029, 17.617], [9.649, 9.137, 17.68], [6.606, 1.421, 23.17], [5.372, 8.143, 19.382], [5.108, 8.176, 15.518], [0.064, 5.024, 19.414], [8.336, 2.927, 18.277], [8.443, 2.605, 14.126], [3.94, 3.174, 22.072], [5.221, 1.422, 19.49], [2.503, 6.672, 23.593], [5.354, 8.421, 21.585], [1.899, 4.692, 16.864], [9.191, 10.174, 22.066], [6.606, 4.923, 23.17], [2.826, 8.423, 21.778], [0.062, 3.175, 23.537], [3.941, 6.675, 22.069], [5.313, 10.174, 23.541], [0.062, 10.173, 23.539], [1.616, 3.793, 19.474], [0.149, 0.369, 16.386], [9.794, 4.137, 17.52], [9.191, 6.674, 22.066], [9.948, 8.823, 13.513], [3.14, 5.626, 13.872], [4.298, 4.702, 17.728], [8.261, 8.05, 16.18], [1.74, 9.526, 18.981], [1.652, 9.54, 16.408], [5.608, 3.203, 11.344], [9.027, 6.322, 9.794], [10.198, 6.142, 14.306], [7.113, 1.468, 13.036], [8.802, 7.428, 14.053], [0.786, 7.668, 13.753], [4.707, 1.094, 12.842], [6.419, 6.759, 16.193], [6.709, 4.001, 18.19], [4.287, 4.435, 14.439], [5.651, 0.83, 14.76], [5.783, 4.668, 16.091], [3.429, 6.911, 15.174], [8.285, -0.234, 18.554], [4.187, 10.023, 15.764], [1.812, 7.018, 16.683]]}, "notes_on_the_results": {"known_limit": "Where our DFT code holds a lanthanide's 4f shell in the core, it uses pslibrary's PAW files with an added f projector. That projector was set by agreement with VASP, so a repeat in VASP isn't wholly independent. "}, "run_times": ["melt and quench of 2 cells with the learned potential PET-MAD, 64 runs (166 atoms): 2,041 to 7,983 s each on 4 vCPUs (AMD EPYC, Intel Xeon).", "r²SCAN relaxation in our DFT code, 128 runs (166 atoms): 125 to 1,268 s each on 16 vCPUs (AMD EPYC, Intel Xeon).", "HSE06 single point in our DFT code, 4 runs (166 atoms): 578 to 921 s each on 16 vCPUs (AMD EPYC, Intel Xeon)."]}